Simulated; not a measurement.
{"formula": "CsTlGa2Br8", "space_group": "R-3", "property": "Bader charges", "method": {"name": "r²SCAN+rVV10, with Bader's analysis of the density", "program": "our DFT code", "known_error": "In our tests on over 100 crystals, our DFT code's and VASP's mean charges of an element differed by 0.01 e in the median, and by about 0.3 e at most, in perchlorates, where our DFT code's match a calculation with all the electrons."}, "notes": ["A Bader charge is not an oxidation state: in a salt it's usually smaller, and in an alloy it also counts how the atoms share the space.", "Our own script averages the atoms' charges, and gives any maximum of the density on a bond between two like atoms of a non-metal or metalloid to those atoms.", "The values leave out spin–orbit coupling.", "The remaining notes are on the crystal's structure and ground state.", "Without spin–orbit coupling, the gap in r²SCAN+rVV10 of a halide of Tl or Pb is typically about 10% too narrow.", "With spin–orbit coupling a gap in r²SCAN+rVV10 is usually too narrow, so it needn't be nearer the real one than the gap without."], "structure": {"cell": {"a": 7.029, "c": 29.467}, "sites": [["Cs", "3a", 0, 0, 0], ["Tl", "3b", 0, 0, 0.5], ["Ga", "6c", 0, 0, 0.2567], ["Br", "6c", 0, 0, 0.3359], ["Br", "18f", -0.0054, 0.3871, 0.4368]], "relaxed_in": "r²SCAN+rVV10", "starting_structure": "a calculated one from the Alexandria database"}, "values": {"mean_charges_e": {"Cs": 0.87, "Tl": 0.73, "Ga": 1.4, "Br": -0.55}, "mean_basin_volumes_Å3": {"Cs": 39.2, "Tl": 33.6, "Ga": 12.7, "Br": 40.1}}, "ground_state": {"method": "r²SCAN+rVV10", "program": "our DFT code", "energy_above_hull_meV_per_atom": 11, "magnetic_order": "none"}, "run_times": {"this_property": ["Our DFT code, r²SCAN+rVV10 single point with Bader charges (12 atoms, 81 k-points): 57 s on 4 vCPUs (Intel Xeon)."]}}